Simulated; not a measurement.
{"formula": "Th2Ag", "space_group": "I4/mcm", "property": "surface energy and work function", "of": {"face": "(1 1 0)", "terminations": ["half a plane of Th, with 2 Ag at 1.03 Å beneath it as cut", "half a plane of Th, with 2 Th at 1.66 Å beneath it as cut"]}, "method": {"name": "r²SCAN on a slab", "program": "dft", "known_error": "In our r²SCAN tests, work functions were 0.2 eV too low on average and up to 0.7 (37 faces of 16 crystals), and five elements' mean surface energies within 21% of measurement; compounds' are untested."}, "notes": ["The surface stress is rough: in our test on one face of a metal, it went from 0.8 to 1.9 N/m with the mesh and the thickness.", "The cut leaves half of one plane on each side, and a face that ends in a whole plane can have very different values.", "The slab's two sides differ, so its energy and stress are their means, and any pair of numbers is in the order of the terminations.", "The slab is bare and stoichiometric. A learned potential (PET-OMat) chose its cut and starting positions, from which r²SCAN relaxed it, with its middle held. A reconstruction may have been missed, and no other thickness was tried.", "The values leave out spin–orbit coupling."], "values": {"mean_surface_energy_J_per_m2": 1.25, "work_function_eV": [3.53, 3.12], "mean_tensile_surface_stress_averaged_over_directions_N_per_m": 1.3, "outer_atoms_move_out_from_slab_middle_A": [{"Th": -0.43}, {"Th": -0.42}]}, "structure": {"cell": {"a": 7.612, "c": 5.803}, "sites": [["Th", "8h", 0.1546, 0.6546, 0], ["Ag", "4a", 0, 0, 0.25]], "relaxed_in": "r²SCAN", "starting_structure": "a measured one from the Crystallography Open Database", "slab": {"atoms": 36, "thickness_A": 16.1, "surface_cell": {"a": 6.11, "b": 10.23, "gamma": 86.6}}}, "ground_state": {"method": "r²SCAN", "program": "dft", "energy_above_hull_meV_per_atom": 16, "magnetic_order": "none"}, "notes_on_the_results": {"notes": ["The cut breaks 19.2 Th–Ag (3.23 Å) and 11.2 Th–Th (3.33 to 3.74 Å) bonds per nm², for the two new faces together.", "Another cut of this face gives 1.3 J/m², as the mean of its two sides.", "Another cut of this face gives 1.25 J/m²."]}, "run_times": {"this_property": ["The learned potential PET-OMat, first guess at the structure, which DFT may not use (6 atoms): 6 s on 4 vCPUs (AMD EPYC).", "The learned potential PET-OMat, screening and relaxations of candidate slabs, 3 runs (at most 112 atoms): from 24 s (1 face) to 2.5 min (13 faces) on 16 vCPUs, summing to 3.4 min.", "r²SCAN relaxation in a fixed cell, 5 runs (cell with vacuum): from 41 s (18 atoms, 49 k-points, 5 steps) to 3.2 min (36 atoms, 24 k-points, 6 steps) on 16 vCPUs (AMD EPYC), summing to 7.4 min.", "r²SCAN single point, 7 runs: from 36 s (18 atoms, 100 k-points, cell with vacuum) to 3.5 min (36 atoms, 54 k-points, cell with vacuum) on 16 vCPUs (AMD EPYC), summing to 9.7 min.", "r²SCAN single point, 3 runs (6 atoms): from 65 s (1,215 k-points) to 98 s (1,242 k-points) on 4 vCPUs (AMD EPYC), summing to 3.8 min.", "Together these used 5.7 vCPU-hours.", "These runs were for 5 cuts of its faces together."]}}